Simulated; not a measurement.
{"formula": "Na2Pu2O7", "space_group": "C2/m", "property": "magnetic ground state among collinear orders", "method": {"name": "r²SCAN+U (U = 1 eV on Pu)", "program": "dft", "known_error": "Our tests don't give its error for the magnetic order of a compound of Np or Pu, and it can choose the wrong order, or give one to a crystal that really has none."}, "notes": ["The moments are spins alone, and a site's is that within a sphere whose radius is about 0.4 of its atom's shortest bond.", "A label such as Pu1 counts that element's sites, in the structure's order.", "The values with spin–orbit coupling rest on a further run, with no atom moved and the spins started along c. All the others leave it out. A small change in an actinide's spin doesn't show that the coupling matters little.", "The moments on plutonium are the spins alone, without the orbital moment, which opposes the spin and is usually as large or larger. The real moments on plutonium, and their order, may be quite different, or they may vanish.", "With spin–orbit coupling a gap in r²SCAN+U is usually too narrow, so it needn't be nearer the real one than the gap without."], "caution": "Some of these results are doubtful; see the notes after them.", "structure": {"cell": {"a": 12.532, "b": 8.043, "c": 6.671, "beta": 110.96}, "sites": [["Na", "2a", 0, 0, 0], ["Na", "2b", 0, 0.5, 0], ["Na", "4h", 0, 0.248, 0.5], ["Pu", "4e", 0.25, 0.25, 0], ["Pu", "4i", 0.2572, 0, 0.5444], ["O", "4i", 0.1013, 0, 0.4377], ["O", "4i", 0.2846, 0, 0.9268], ["O", "4i", 0.4142, 0, 0.6354], ["O", "8j", 0.0957, 0.213, 0.9008], ["O", "8j", 0.2397, 0.285, 0.6936]], "relaxed_in": "r²SCAN+U (U = 1 eV on Pu)", "starting_structure": "a guess, made by putting other elements into another crystal's structure, and relaxing or resizing it with learned potentials"}, "values": {"magnetic_order": "antiferromagnetic", "kind_of_order_is_decided_in_this_method": true, "net_moment_μB_per_formula_unit": 0.0, "site_moments_μB": {"Pu1": [1.1, -1.1], "Pu2": [2.46, -2.46], "O1": [0.14, -0.14], "O2": [0.09, -0.09], "O3": [0.14, -0.14], "O4": [0.06, -0.06], "O5": [0.08, -0.08]}, "with_spin_orbit": {"sizes_of_spin_moments_μB": {"Pu": {"from": 1.01, "to": 2.3}}}, "without_it_on_the_same_k_points": {"sizes_of_spin_moments_μB": {"Pu": {"from": 1.1, "to": 2.46}}}, "list_of_orders": [{"order": "the ground state's order (spins opposed in none of the Pu1–Pu2 pairs at 3.67 Å, none of the Pu1–Pu1 pairs at 4.02 Å, all of the Pu2–Pu2 pairs at 4.06 Å, all of the Pu1–Pu2 pairs at 4.12 Å, none at 6.16 Å and all of the Pu2–Pu2 pairs at 6.26 Å)", "energy_meV_per_magnetic_atom": -4.0}, {"order": "spins opposed in none of the Pu1–Pu2 pairs at 3.67 Å, none of the Pu1–Pu1 pairs at 4.02 Å, all of the Pu2–Pu2 pairs at 4.06 Å, all of the Pu1–Pu2 pairs at 4.12 Å, all at 6.16 Å and none of the Pu2–Pu2 pairs at 6.26 Å", "energy_meV_per_magnetic_atom": -3.7}, {"order": "spins opposed in none of the Pu1–Pu2 pairs at 3.67 Å, none of the Pu1–Pu1 pairs at 4.02 Å, none of the Pu2–Pu2 pairs at 4.06 Å, none of the Pu1–Pu2 pairs at 4.12 Å, all at 6.16 Å and all of the Pu2–Pu2 pairs at 6.26 Å", "energy_meV_per_magnetic_atom": -0.6}, {"order": "parallel spins", "energy_meV_per_magnetic_atom": 0}]}, "ground_state": {"method": "r²SCAN+U", "program": "dft", "energy_above_hull_meV_per_atom": 0}, "notes_on_the_results": {"notes": ["By their coarse meshes of k-points, the list's energies can be several meV off.", "Spins are parallel out to 4.02 Å, and opposed in all of the Pu2–Pu2 pairs at 4.06 Å and in all of the Pu1–Pu2 pairs at 4.12 Å. The pairs that O bridges at over 140° are Pu–O–Pu at 4.12 Å (141°), all opposed.", "This is the lowest state found from 15 collinear starts. The list's distances and energies, per Pu, are from rougher runs with fewer k-points, on the structure relaxed from parallel spins. With the full k-points, and relaxed only where that promised a gain, this state lies 4.0 meV per Pu below parallel spins. Relaxing this order promised next to no gain, so its structure is the one to which the parallel start relaxed. The list leaves out further states, from +3.9 up.", "The electrons with a U may settle in several states, and this is the lowest that a search found in this cell.", "The ground state's band edges weren't searched for again with spin–orbit coupling, so its gap with that may be too wide."]}}